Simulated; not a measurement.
{"formula": "Cs2ZnVS4", "space_group": "Fddd", "property": "magnetic ordering temperature, exchange couplings and magnons", "method": {"name": "r²SCAN+rVV10 fit to collinear orders' energies, with a classical Monte Carlo", "program": "The DFT code and UppASD 6.0.2", "known_error": "On insulators in our tests, it came within a quarter of the measured ordering temperature for 8 of 17, and was mostly too high."}, "notes": ["These values belong to the calculated collinear order, which may well not be the real one, and another order would have others.", "The couplings are from the energies of collinear orders, with the relaxed crystal held. 11 runs were made, in cells of up to 32 atoms. The k-meshes have 24 to 48 points.", "The Curie–Weiss temperature is much rougher than an ordering temperature, and can have the wrong sign where couplings compete.", "With the same couplings, quantum spins S would have mean-field and Curie–Weiss temperatures (S + 1)/S times as large as these classical ones.", "The remaining notes are on the crystal's structure and ground state.", "Without a U, the gap in r²SCAN+rVV10 of a compound with moments on an open d shell can be several times too narrow.", "r²SCAN+rVV10 can choose the wrong magnetic order, or give one to a crystal that really has none."], "caution": "Some of these results are doubtful; see the notes after them.", "values": {"neel_temperature_K": null}, "structure": {"origin_choice": 2, "cell": {"a": 5.713, "b": 13.636, "c": 24.334}, "sites": [["Cs", "16g", 0.125, 0.125, 0.3006], ["Zn", "8a", 0.125, 0.125, 0.125], ["V", "8b", 0.125, 0.125, 0.625], ["S", "32h", 0.1093, 0.2824, 0.8241]], "relaxed_in": "r²SCAN+rVV10", "starting_structure": "a calculated one from the Alexandria database"}, "ground_state": {"method": "r²SCAN+rVV10", "program": "dft", "energy_above_hull_meV_per_atom": 48, "magnetic_order": "antiferromagnetic"}, "notes_on_the_results": {"notes": ["The fit is too poor for any of the figures below to be given as a value. Such a misfit comes from couplings of more than two spins, from orbitals that are filled differently in different orders, or from longer couplings than could be fitted.", "They are fitted to E = −Σ J e·e over pairs of unit vectors, so a positive J favours parallel spins. There are 4 couplings, out to 8.2 Å, which take in those of longer bonds. Of the couplings, 2 are too small to tell from none, and taken as none. The fit misses the energies by 0.50 meV per spin, where those energies span 3.8 meV per spin. The spins are V 1.0 μB, by the orders' net moments.", "The chief couplings in meV, each with the first atom's number of such neighbours and how their spins lie: V–V −1.51 (2 at 5.71 Å, opposed), +0.29 (4 at 7.12 Å, 25% opposed).", "All of one atom's couplings add up to: V +3.61 meV. In such a sum each counts as positive where it favours this order. In the model, parallel spins lie 2.7 meV per spin above this order, with the structure held.", "Cooled in UppASD, the model ends in a spiral or canted state, 0.12 meV per spin below this order. That gain is 6.3% of the cooled state's energy. In that state the V–V pairs at 7.12 Å that are opposed in this order have a mean cosine of +0.71, and the V–V pairs at 7.12 Å that are parallel in this order have a mean cosine of +0.71. The gain is under twice what the fit misses its own energies by, so it doesn't show which state is really lower.", "In a classical Monte Carlo (UppASD) the cooled state orders at 6.8 K, against 15 K in mean field. That state isn't the collinear order that was calculated. The Curie–Weiss temperature is −7.2 K for these classical spins."]}, "run_times": {"this_property": ["r²SCAN+rVV10 single point, 11 runs (spin-polarised): from 14 s to 2.0 min (both of those: 32 atoms, 24 k-points) on 16 vCPUs, summing to 7.5 min.", "UppASD, classical Heisenberg Monte Carlo temperature scan with the model's ground state (4 spins and 12 couplings per cell, supercells of some thousands of spins): 19 s on 16 vCPUs (AMD EPYC).", "Together these used 2.1 vCPU-hours."]}}